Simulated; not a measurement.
{"fragment": "SiH4", "formula": "SiH4", "covered_by": "F*, 25 in the cell, or 16.3 a nm²", "face": "NbSi₂(10-12)", "about": "Part of a network of reactions for the thermal atomic layer deposition of NbSi2 on itself. The slab was cut from the crystal at rev-vdW-DF2's lattice (a = 4.810, c = 6.607 Å), and is 7.6 Å thick, with its lowest 52% of atoms held and Si outermost. In rev-vdW-DF2 it had the lowest surface energy, by only 1 to 3%, of 24 endings of 6 low-index faces that aren't polar, each in its smallest cell, at chemical potentials midway between those of the film's equilibria with its two neighbouring solids. In rev-vdW-DF2's tests of this slab with Cl, CO and an adatom, a finer k-mesh than the energies' moved an energy of adsorption by up to 0.006 eV (0.5%), a wider cell (where the site was the same) by 0.01 eV (1.0%), and more held layers by 0.03 eV (2.5%), where the percentages are of those energies' mean size.", "method": "Plane-wave PAW DFT in our DFT code. rev-vdW-DF2 made the structures and vibrations, from starts that learned potentials proposed, and r²SCAN+rVV10, optB88-vdW and RPBE are single points on those structures. optB88-vdW is close kin to rev-vdW-DF2, so their agreement shows little. RPBE has no dispersion, so it binds large fragments too weakly, to the slab and to each other. A star marks what is adsorbed. Energies are electronic, with no zero-point energy unless they say so. PET-MAD ran with D3 dispersion. The slab is Nb27Si60, with its lowest 45 atoms held, in a cell of 1.53 nm² by 25 Å, with a dipole correction. Its k-mesh is 2×2 shifted for structures and 3×3 shifted for energies, which are extrapolated from a Gaussian smearing of 0.2 eV. Each energy had a search for lower electronic states. rev-vdW-DF2's also tested for a magnet, and the other methods have spin only where it found one. In a bond or a structure the slab's atoms are marked (s) and the layer's (l), and z is from the slab's highest atom under the layer alone. Atoms count as bonded within 1.22 times the sum of their covalent radii plus 0.1 Å, and hollows of different stacking aren't told apart. Wavenumbers are with the slab held still, so by the reduced mass the stretch of a bond to one of its atoms is too low, by up to about half where that atom is much the lighter. The layer is held still too, so the stretch of a heavy atom's bond to one of its light atoms can be several times too low. The layer's copies are spectators, and whatever the equation names is added to them. Every structure has that same count, which stay whole on the slab but are arranged anew, and its energy is taken against the layer alone, as its own search arranged it, which needn't be the lowest way. What is added can squeeze the spectators into the rest of a small cell, which can cost more than on a wide face at this coverage. Only a metal atom that is added, bare or in a complex, may bond to spectators, and not if one of its ligands is their like. Any other bond to one counts as another species, and so as another step. Whether such a layer would form, or last at a process's temperature, isn't tested here.", "the_layer_alone_in_rev-vdW-DF2": {"copies_by_their_bonds": {"F to 1 Si": 13, "F to 1 Nb and 1 Si": 10, "F to 2 Nb and 1 Si": 2}, "copies_under_a_slab_atom": 3, "it_rebuilds_the_face": "It moves atoms of the slab by up to about 1.6 Å."}, "known_errors": ["Against 9 binding energies of H, O and small molecules on Ru, Rh and Ir, derived from measurements, the mean absolute error was 0.33 eV (29% of the mean size) in rev-vdW-DF2, 0.49 (43%) in r²SCAN+rVV10, 0.33 (29%) in optB88-vdW and 0.29 (25%) in RPBE. In rev-vdW-DF2, all of them were too strong. RPBE's error is mostly that of NH₃ and two alkanes, which it binds too weakly or not at all. In rev-vdW-DF2, 7 differences between them of over 0.2 eV (0.61 on average) were 25% off, and 100% had the right sign. So rev-vdW-DF2 missed our pass mark (0.2 eV and 25%, with differences under 50% off and 85% right in sign). Trends between faces are barely tested. No measured case had a halogen, a precursor or a large ligand, or was on Mo or a compound.", "That check is of clean faces. Among spectators only two values were checked, water's binding among O on Ru and CO's barrier to burning among O on Rh (with 0.44 of a layer, against the measured 0.5), and the mean absolute error was 0.18 eV (20% of the mean size) in rev-vdW-DF2, 0.33 (37%) in r²SCAN+rVV10, 0.18 (21%) in optB88-vdW and 0.27 (30%) in RPBE. These are too few for a pass.", "A lower arrangement may exist. A fragment that is no step's reactant has seldom had such a start.", "Of 161 random states and tops on covered faces, a search twice as long from another seed found one lower by over 0.1 eV for 29 (18%), by 1.12 eV at most, and only a higher one for 25. It found one for 1 of the 2 that had none.", "In 14 random cases with no spin in the narrower cells, VASP's r²SCAN+rVV10 gave the saddles' heights over their two ends within 0.008 eV of this program's on average (1.0% of their mean size), and 0.04 eV at worst."], "search": "The learned potential PET-MAD relaxed 112 starts, and then 144 changes to the lowest. The starts brought the free molecule down onto the layer or into a hole in it, or took its poses from the clean face, so a lower form may lie behind a barrier. Some were set aside, as one of the slab's atoms left its site (28 starts); it broke up (10 starts); it bonded to a spectator (1 start). Another learned potential relaxed the lowest again. DFT relaxed 5 of the proposed structures.", "reaction": "SiH4(g) → SiH4*", "its_energy_eV": {"covered": {"rev-vdW-DF2": -0.22, "r²SCAN+rVV10": -0.24, "optB88-vdW": -0.31, "RPBE": 0.13, "range": "0.44 eV, 196% of their mean size (0.09 eV without RPBE)", "signs": "differ, but only by RPBE's"}, "clean": {"rev-vdW-DF2": -0.85, "r²SCAN+rVV10": -0.91, "optB88-vdW": -0.69, "RPBE": -0.22}}, "rise_from_the_clean_face_eV": {"rev-vdW-DF2": 0.64, "r²SCAN+rVV10": 0.67, "optB88-vdW": 0.38, "RPBE": 0.35, "range": "0.32 eV, 63% of their mean size (0.29 eV without RPBE)", "signs": "agree"}, "in_rev-vdW-DF2": {"bonded": "it lies clear of the slab", "bonded_on_the_clean_face": "Si to 2 Nb and 1 Si; H to 1 Nb (×2)", "bonds_to_the_slab_Å": "none, and the nearest contact is 3.58 Å", "own_bonds_Å": {"Si1–H2": 1.49, "Si1–H3": 1.49, "Si1–H4": 1.49, "Si1–H5": 1.49}, "bader_charge_e": 0.03, "bader_charges_e": {"Si1": 2.63, "H2": -0.65, "H3": -0.65, "H4": -0.65, "H5": -0.65}, "work_function_eV": {"the_layer_alone": 6.32, "with_it": 6.29}, "wavenumbers_cm-1": "38 46 60 97 144 180 881 884 890 946 952 2174 2183 2188 2193", "to_the_nearest_spectators_Å": ["H5–F(l) 2.67", "H5–F(l) 2.87", "Si1–F(l) 3.26"], "structure_Å": "Si1 0.00 0.00 2.69; H2 1.01 -0.80 3.44; H3 -0.10 1.37 3.27; H4 -1.33 -0.68 2.76; H5 0.42 0.10 1.27; F(l) 2.24 0.33 -0.67; F(l) 0.18 -1.32 -1.22; F(l) -1.87 1.68 0.62"}, "notes": ["SiH4* is bound differently on the clean face (Si to 2 Nb and 1 Si; H to 1 Nb (×2)), so the two faces' values are of unlike states."], "doubts": ["Some of these results are doubtful; see the notes after them."], "notes_on_the_results": {"doubts": ["SiH4*, with the layer, moves an atom of the slab by about 1.56 Å, so it doesn't simply lie on the face as that was cut.", "On PET-MAD 22 of 112 starts of SiH4* broke up, so it may split where it reaches the slab, as most of those starts put it in a ready hole in the layer. Its state is only the lowest that stayed whole.", "In rev-vdW-DF2 1 of 2 starts of SiH4* on the clean face didn't stay as they were. The lowest of those became SiH3* + H*, 0.02 eV below the given state, which may be short-lived."]}, "run_times": ["a search for a fragment's layers with the learned potential PET-MAD (123 atoms): 4,929 s on 16 vCPUs (AMD EPYC).", "anneals by molecular dynamics, and relaxations with a learned potential, and not DFT (112 atoms): 161 s on one shared H100.", "relaxations with a learned potential, and not DFT, 2 runs (112 to 117 atoms): 2 s each on one shared H100.", "rev-vdW-DF2 relaxation of a slab in our DFT code, 9 runs (112 to 117 atoms): 68 to 356 s each on 16 vCPUs (AMD EPYC, Intel Xeon).", "rev-vdW-DF2 single point on a slab in our DFT code, with a search for lower electronic states, 4 runs (112 to 117 atoms): 32 to 707 s each on 16 vCPUs (AMD EPYC, Intel Xeon).", "a search for a fragment's poses with the learned potential PET-MAD (92 atoms): 183 s on 16 vCPUs (AMD EPYC).", "a search for a fragment's poses among spectators with the learned potential PET-MAD (117 atoms): 1,260 s on 16 vCPUs (AMD EPYC).", "r²SCAN+rVV10 single point on a slab in our DFT code, with a search for lower electronic states, 2 runs (112 to 117 atoms): 146 to 158 s each on 16 vCPUs (AMD EPYC).", "optB88-vdW single point on a slab in our DFT code, with a search for lower electronic states, 2 runs (112 to 117 atoms): 78 to 81 s each on 16 vCPUs (Intel Xeon).", "RPBE single point on a slab in our DFT code, with a search for lower electronic states, 2 runs (112 to 117 atoms): 69 to 77 s each on 16 vCPUs (AMD EPYC, Intel Xeon).", "rev-vdW-DF2 force constants of an adsorbate by finite differences in our DFT code (117 atoms): 395 s on 16 vCPUs (AMD EPYC)."]}